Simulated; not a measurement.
{"material": "amorphous SiO₂/largely crystalline HfO₂ with an oxide layer of 50% Eu and 50% Nb", "family": "dipole layers between amorphous silica and largely crystalline hafnia", "design": {"dopant": "Eu", "codopant": "Nb", "share": 50}, "added_cations_1e14_per_cm2": {"Eu": 3.63, "Nb": 3.63}, "method": "Learned potentials made this structure. NEP89 quenched the two films, and PET-MAD relaxed them, and then, with every mass set to 25 u, melted the middle of the stack at 5000 K, held it at 3200 K for 4.5 ps, cooled it to 1400 K in 9 ps and then to 100 K, and relaxed it. r²SCAN in VASP at 420 eV (PAW, Γ point, dipole correction) then relaxed it for up to 12 steps, towards 0.12 eV/Å. Atoms tagged 0 stayed where the potentials put them, and those tagged 2 moved as one body. A threshold shift is the vacuum step of a blank, which is the same stack with a layer of HfO₂, less this stack's. The learned potential is poor for open 4f shells, so it melted Y in place of Eu, and only the DFT relaxation tells the two apart. There Eu is trivalent, with its 4f electrons held in the core, so their levels are left out of the gap. Our DFT code has no PAW file of Eu, Gd or Yb with 4f in the core, so VASP calculated these cells. The undoped ones are our DFT code's.", "check_against_measurements": "This method missed its check: for six elements, differences between mean shifts were 0.32 V off, where 0.25 was allowed and predicting no change gives 0.44. That supports a large change's direction, and not its size. The other quantities are unchecked. No measured shift was compared for Eu. No measured shift was compared for Nb.", "limits": "There is no silicon channel, gate metal or fixed charge, and the layer was put at the interface by hand. The potentials have no explicit long-range electrostatics. PET-MAD's energies favour large dipoles more than r²SCAN's do, so it probably exaggerates differences between layers. The slab's free faces can set its gap. The melt's height is fixed by an assumed volume for each oxide, which the added thickness mostly repeats.", "note": "This is one small glass. Its step scatters from glass to glass by 0.6 to 1.2 V, depending on the layer, so only the mean of many is a prediction. A state's shares are of its weight inside VASP's PAW spheres, and another division would give other shares.", "zero_of_the_shifts": "The blank only adds HfO₂ to HfO₂, which should shift nothing, yet its vacuum step lies 0.26 ± 0.05 V from that of the stack with no layer, for an unknown cause. So the zero of these shifts is unsure by about that much, and those from the blank were mostly more negative than the measured ones. This layer's mean shift is negative from the blank and positive from the stack with no layer, so the calculation doesn't show which way it moves a threshold.", "threshold_shift_of_all_cells_V": {"mean": -0.213, "standard_error": 0.067, "cells": 127, "mean_from_the_stack_with_no_layer": 0.052}, "r2SCAN": {"vacuum_step_hafnia_less_silica_eV": -0.294, "slab_gap_eV": 2.958, "highest_filled_state_shares": {"O": 0.95, "Si": 0.0, "Hf": 0.05, "Nb": 0.0, "Eu": 0.0}, "lowest_empty_state_shares": {"O": 0.14, "Si": 0.0, "Hf": 0.03, "Nb": 0.82, "Eu": 0.01}, "threshold_shift_V": -0.473, "largest_force_left_eV_per_angstrom": 0.118, "dopants": {"Eu": {"effective_coordination_number": 5.7, "oxygen_bond_angstrom": 2.336, "share_of_its_oxygens_on_Si": 0.5, "share_of_its_oxygens_on_Hf": 0.5}, "Nb": {"effective_coordination_number": 4.77, "oxygen_bond_angstrom": 1.952, "share_of_its_oxygens_on_Si": 0.33, "share_of_its_oxygens_on_Hf": 0.5}}, "Si_O_Si_bridges": 40, "oxygens_on_one_Si": 15, "O_O_bonds": 0}, "structure_from_the_learned_potentials": {"cell_angstrom": [10.5, 10.5, 30.0], "elements": "O Si Si O O Si Si O O Si O O O O O O Si Si O O O O O Si O O O O O Si O O Si Si Si O O O O O Si O Si O O Si O Si O O O O O O Si Si Si O Si O Si O O O O O Si Si Si O O O O O Hf O O O O O Hf O Hf O Hf O O O O Hf O O O O O Hf O Hf Hf O Hf O O Hf Hf O O O O Hf O O Hf O O Hf Hf O Hf Hf O Hf Hf O O O Hf O O O O Hf O Hf O O Hf Hf O O O O O O O O Nb O O Eu O O Eu Nb O O O O O O Nb Eu Eu Nb O O O O", "tags": "100010010110110111110011000011111010011100101100100110011100101100100111222212212121221211222221122221211212112212211212111111212112211222111111111111111111111111111111", "positions_angstrom": [[3.414, 1.576, 10.215], [0.858, 0.258, 6.794], [0.683, 7.931, 6.446], [0.767, 7.976, 8.077], [8.216, 2.947, 13.379], [5.648, 7.048, 6.701], [1.409, 3.101, 6.859], [4.824, 6.214, 12.954], [6.904, 7.275, 5.649], [3.748, 1.165, 11.784], [10.433, 9.683, 12.235], [8.52, 2.298, 8.322], [3.827, 2.408, 12.826], [5.31, 0.601, 11.77], [2.857, 6.079, 8.166], [2.576, 0.13, 12.282], [1.132, 4.552, 11.657], [4.217, 0.756, 15.964], [8.41, 5.899, 9.449], [1.776, 8.888, 10.516], [10.346, 3.455, 6.601], [1.143, 9.414, 5.912], [2.65, 1.306, 15.832], [9.229, 9.147, 11.262], [4.306, 6.373, 6.045], [8.108, 4.556, 7.1], [7.948, 8.412, 7.733], [8.141, 2.042, 5.849], [7.764, 9.755, 11.696], [7.596, 2.585, 9.596], [8.681, 4.747, 16.822], [1.538, 5.643, 10.504], [5.068, 7.038, 11.611], [8.178, 8.204, 6.113], [6.176, 9.787, 11.282], [1.36, 10.481, 8.317], [1.685, 6.778, 5.918], [3.56, 4.169, 9.751], [6.219, 9.603, 9.668], [1.812, 8.351, 13.335], [8.206, 0.493, 6.402], [6.148, 6.028, 7.849], [8.873, 4.321, 12.864], [6.993, 0.261, 7.497], [1.76, 4.802, 13.099], [1.544, 9.385, 12.086], [1.627, 2.932, 8.446], [8.802, 3.104, 6.925], [9.856, 9.443, 9.772], [5.395, 8.51, 7.43], [6.852, 3.969, 9.351], [7.455, 1.83, 10.898], [3.915, 6.753, 10.5], [9.749, 0.4, 6.916], [2.838, 5.842, 6.572], [2.547, 2.892, 9.808], [7.964, 6.38, 10.958], [10.023, 4.393, 11.752], [6.639, 9.308, 8.166], [1.596, 1.596, 6.226], [1.594, 4.862, 16.83], [2.412, 4.269, 6.286], [5.241, 8.631, 11.94], [7.785, 5.297, 12.173], [9.667, 7.594, 5.923], [8.064, 9.692, 5.408], [2.984, 5.703, 9.733], [0.899, 9.18, 9.168], [7.376, 5.182, 8.418], [6.433, 6.801, 10.745], [7.449, 2.482, 15.726], [1.546, 3.08, 11.066], [4.651, 6.528, 22.781], [4.321, 8.278, 24.592], [3.172, 10.028, 24.166], [7.13, 4.778, 24.546], [8.513, 4.348, 20.073], [9.574, 8.281, 24.589], [7.172, 10.032, 22.586], [8.539, 1.673, 20.482], [0.509, 1.278, 23.06], [9.638, 1.34, 16.64], [5.765, 4.778, 23.068], [6.216, 10.148, 18.893], [3.175, 3.028, 24.164], [1.878, 4.784, 24.542], [9.371, 4.809, 14.367], [7.178, 6.522, 22.584], [1.749, 4.962, 18.424], [1.231, 1.561, 17.357], [4.648, 3.028, 22.773], [4.647, 10.031, 22.782], [9.9, 6.532, 22.776], [1.876, 1.278, 24.532], [9.573, 4.784, 24.592], [7.108, 9.238, 20.29], [1.054, 8.403, 20.783], [8.428, 6.529, 24.169], [5.763, 1.28, 23.071], [9.571, 1.274, 24.588], [8.427, 3.029, 24.174], [0.667, 10.419, 18.566], [1.923, 3.032, 22.58], [10.019, 3.058, 20.533], [5.387, 6.384, 19.92], [7.179, 3.029, 22.588], [0.707, 6.092, 16.146], [9.899, 3.032, 22.784], [0.668, 1.376, 20.989], [6.104, 3.328, 17.119], [9.893, 10.028, 22.771], [7.132, 8.278, 24.538], [8.873, 1.034, 18.556], [1.923, 10.026, 22.579], [1.927, 6.528, 22.58], [6.809, 3.02, 20.359], [8.352, 5.794, 18.649], [4.318, 1.283, 24.592], [4.663, 0.938, 19.265], [3.175, 6.527, 24.167], [5.892, 4.759, 20.989], [1.874, 10.335, 20.426], [1.538, 6.436, 20.15], [4.909, 1.624, 17.18], [0.82, 4.631, 20.92], [10.338, 2.488, 18.705], [0.514, 4.782, 23.065], [10.108, 6.68, 19.3], [1.88, 8.28, 24.536], [3.367, 1.142, 20.819], [7.32, 7.276, 19.551], [8.426, 10.028, 24.168], [7.129, 1.283, 24.547], [10.357, 8.428, 18.256], [5.503, 8.198, 20.933], [4.32, 4.774, 24.587], [0.513, 8.282, 23.061], [5.761, 8.28, 23.068], [3.348, 9.75, 19.028], [3.453, 5.784, 20.235], [7.348, 2.323, 18.39], [4.986, 3.005, 19.288], [4.72, 7.246, 18.097], [2.57, 2.052, 18.633], [1.824, 7.687, 18.416], [9.815, 7.464, 14.468], [8.704, 6.332, 15.568], [0.719, 8.944, 16.312], [9.0, 7.532, 11.402], [2.981, 3.407, 20.354], [8.881, 7.409, 17.172], [8.854, 9.549, 19.16], [6.064, 2.417, 13.709], [9.306, 2.901, 15.404], [0.065, 2.257, 14.261], [5.962, 1.247, 20.919], [5.114, 0.832, 14.675], [5.409, 3.932, 15.29], [3.009, 7.444, 15.808], [6.959, 6.522, 15.214], [1.141, 7.708, 15.048], [4.694, 5.984, 15.031], [2.186, 3.083, 14.316], [3.415, 8.36, 17.568], [6.376, 5.068, 18.299], [4.146, 9.735, 16.501], [0.776, 3.449, 16.382], [2.918, 4.665, 15.887]]}, "structure_after_r2SCAN": {"cell_angstrom": [10.5, 10.5, 30.0], "elements": "O Si Si O O Si Si O O Si O O O O O O Si Si O O O O O Si O O O O O Si O O Si Si Si O O O O O Si O Si O O Si O Si O O O O O O Si Si Si O Si O Si O O O O O Si Si Si O O O O O Hf O O O O O Hf O Hf O Hf O O O O Hf O O O O O Hf O Hf Hf O Hf O O Hf Hf O O O O Hf O O Hf O O Hf Hf O Hf Hf O Hf Hf O O O Hf O O O O Hf O Hf O O Hf Hf O O O O O O O O Nb O O Eu O O Eu Nb O O O O O O Nb Eu Eu Nb O O O O", "tags": "100010010110110111110011000011111010011100101100100110011100101100100111222212212121221211222221122221211212112212211212111111212112211222111111111111111111111111111111", "positions_angstrom": [[3.518, 1.517, 10.013], [0.858, 0.258, 6.794], [0.683, 7.931, 6.446], [0.767, 7.976, 8.077], [8.643, 2.676, 13.056], [5.648, 7.048, 6.701], [1.409, 3.101, 6.859], [5.024, 5.944, 12.817], [6.904, 7.275, 5.649], [3.907, 1.095, 11.566], [10.591, 9.603, 12.234], [8.52, 2.298, 8.322], [4.158, 2.368, 12.528], [5.392, 0.423, 11.562], [2.857, 6.079, 8.166], [2.681, 0.175, 12.156], [1.336, 4.576, 11.62], [4.614, 0.426, 15.599], [8.514, 5.835, 9.383], [1.871, 8.889, 10.429], [10.346, 3.455, 6.601], [1.143, 9.414, 5.912], [3.057, 1.0, 15.502], [9.351, 9.078, 11.306], [4.306, 6.373, 6.045], [8.108, 4.556, 7.1], [7.948, 8.412, 7.733], [8.141, 2.042, 5.849], [7.879, 9.68, 11.739], [7.59, 2.587, 9.588], [9.142, 4.428, 16.571], [1.752, 5.662, 10.494], [5.247, 6.896, 11.574], [8.178, 8.204, 6.113], [6.298, 9.609, 11.297], [1.36, 10.481, 8.317], [1.685, 6.778, 5.918], [3.701, 4.135, 9.604], [6.337, 9.442, 9.695], [2.149, 8.262, 13.096], [8.206, 0.493, 6.402], [6.148, 6.028, 7.849], [9.151, 4.13, 12.65], [6.993, 0.261, 7.497], [1.885, 4.845, 13.087], [1.707, 9.367, 12.0], [1.627, 2.932, 8.446], [8.802, 3.104, 6.925], [9.888, 9.441, 9.8], [5.395, 8.51, 7.43], [6.852, 3.969, 9.351], [7.409, 1.845, 10.896], [4.142, 6.708, 10.399], [9.749, 0.4, 6.916], [2.838, 5.842, 6.572], [2.67, 2.874, 9.723], [8.151, 6.283, 10.923], [10.238, 4.37, 11.499], [6.639, 9.308, 8.166], [1.596, 1.596, 6.226], [1.965, 4.535, 16.573], [2.412, 4.269, 6.286], [5.404, 8.465, 12.008], [7.999, 5.116, 12.069], [9.667, 7.594, 5.923], [8.064, 9.692, 5.408], [3.155, 5.681, 9.684], [0.899, 9.18, 9.168], [7.376, 5.182, 8.418], [6.63, 6.73, 10.734], [7.843, 2.152, 15.4], [1.836, 3.092, 11.099], [5.152, 6.153, 22.394], [4.822, 7.902, 24.204], [3.674, 9.653, 23.778], [7.631, 4.403, 24.158], [8.992, 3.97, 19.747], [10.075, 7.906, 24.202], [7.674, 9.656, 22.199], [9.019, 1.322, 20.132], [1.01, 0.903, 22.672], [10.068, 0.952, 16.324], [6.267, 4.402, 22.68], [6.758, 9.804, 18.533], [3.677, 2.652, 23.776], [2.379, 4.408, 24.154], [9.74, 4.515, 14.128], [7.68, 6.147, 22.197], [2.155, 4.586, 18.162], [1.665, 1.203, 17.038], [5.15, 2.653, 22.385], [5.148, 9.656, 22.394], [10.401, 6.156, 22.389], [2.377, 0.903, 24.144], [10.074, 4.408, 24.205], [7.604, 8.863, 19.94], [1.508, 8.058, 20.392], [8.93, 6.153, 23.782], [6.265, 0.905, 22.683], [10.072, 0.899, 24.2], [8.928, 2.654, 23.787], [1.192, 10.042, 18.228], [2.424, 2.657, 22.192], [10.497, 2.685, 20.176], [5.869, 6.018, 19.544], [7.68, 2.654, 22.2], [1.075, 5.764, 15.909], [10.4, 2.657, 22.396], [1.166, 1.013, 20.614], [6.518, 2.948, 16.838], [10.394, 9.653, 22.384], [7.633, 7.903, 24.15], [9.301, 0.662, 18.222], [2.424, 9.65, 22.191], [2.429, 6.153, 22.192], [7.299, 2.672, 19.992], [8.842, 5.438, 18.367], [4.819, 0.908, 24.204], [5.174, 0.559, 18.911], [3.676, 6.152, 23.78], [6.325, 4.381, 20.616], [2.374, 9.996, 20.062], [2.008, 6.069, 19.825], [5.358, 1.224, 16.83], [1.286, 4.261, 20.577], [10.782, 2.09, 18.363], [1.015, 4.407, 22.677], [10.594, 6.294, 18.988], [2.381, 7.905, 24.149], [3.886, 0.761, 20.462], [7.8, 6.915, 19.22], [8.928, 9.652, 23.78], [7.63, 0.907, 24.159], [10.85, 8.076, 18.0], [5.986, 7.84, 20.556], [4.821, 4.399, 24.199], [1.014, 7.907, 22.674], [6.262, 7.904, 22.68], [3.874, 9.384, 18.706], [3.941, 5.496, 19.82], [7.819, 1.962, 18.045], [5.489, 2.623, 18.881], [5.256, 6.85, 17.652], [3.029, 1.643, 18.294], [2.308, 7.31, 18.093], [10.204, 7.152, 14.131], [9.144, 6.062, 15.33], [1.091, 8.592, 16.034], [9.158, 7.455, 11.383], [3.481, 3.051, 20.017], [9.337, 7.12, 16.941], [9.358, 9.194, 18.882], [6.435, 2.188, 13.324], [9.711, 2.566, 15.126], [0.466, 1.943, 13.935], [6.455, 0.902, 20.546], [5.467, 0.545, 14.282], [5.804, 3.598, 15.057], [3.386, 7.116, 15.504], [7.384, 6.266, 14.958], [1.543, 7.371, 14.736], [5.147, 5.707, 14.95], [2.541, 2.888, 14.025], [3.895, 8.01, 17.25], [6.853, 4.694, 18.007], [4.547, 9.388, 16.097], [1.169, 3.116, 16.111], [3.308, 4.352, 15.669]]}, "run_times": ["melt and quench of 2 cells with the learned potential PET-MAD, 64 runs (168 atoms): 2,501 to 6,194 s each on 4 vCPUs (AMD EPYC, Intel Xeon).", "r²SCAN relaxation in VASP, 128 runs (168 atoms): 1,434 to 18,487 s each on 16 vCPUs (AMD EPYC, Intel Xeon).", "HSE06 single point in VASP, 4 runs (168 atoms): 1,682 to 2,807 s each on 16 vCPUs (AMD EPYC, Intel Xeon)."]}